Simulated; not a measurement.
{"formula": "PbI2", "space_group": "R-3m", "property": "refractive index and optical absorption", "method": {"name": "r²SCAN+rVV10 by independent particles, moved to HSE06's gap, without excitons, local fields, phonons or spin–orbit coupling", "program": "dft", "known_error": "In our tests on 54 crystals with direct gaps over 1.2 eV, it missed the refractive index measured below the gap by 3% on average, while Abbe numbers were about a quarter too high, and absorption near the edge was often only half the measured."}, "notes": ["Local fields would lower the index and the absorption most for light polarised perpendicular to its layers. In our tests on four layered semiconductors, that index less the one within the layers was 0.2 to 0.6 too high, so a large birefringence may be half the real one, and a small one many times too small or of the wrong sign. If p, d or f levels of Pb and I form a band edge, spin–orbit coupling mixes them, which can brighten a weak or forbidden transition, though not one that parity forbids, and can shrink the spread between polarisations.", "The onsets share the error of HSE06's gap. In our tests on ten halides of Tl or Pb, HSE06 without spin–orbit coupling missed the measured gap by 0.3 eV on average, either way.", "In our tests on five halides of Tl or Pb, HSE06's gap with the coupling was 0.4 to 1.0 eV narrower than the measured one.", "Coordinates of k are in the reciprocal axes of the conventional cell.", "The remaining notes are on the crystal's structure and ground state.", "Without spin–orbit coupling, the gap in r²SCAN+rVV10 of a halide of Tl or Pb is typically about 10% too narrow.", "With spin–orbit coupling a gap in r²SCAN+rVV10 is usually too narrow, so it needn't be nearer the real one than the gap without."], "caution": "Some of these results are doubtful; see the notes after them.", "values": {"refractive_index_at_long_wavelengths": 2.44, "electronic_permittivity": 5.98, "refractive_index_at_589_nm": 2.63, "refractive_index_at_589_nm_by_polarisation": {"across c": 2.65, "along c": 2.6}, "birefringence_at_long_wavelengths": 0.039, "birefringence_at_589_nm": 0.055, "abbe_number": 10, "onset_of_direct_absorption_at_1_per_μm_eV": 3.26, "onset_above_band_gap_eV": 0.31, "onset_of_direct_absorption_at_10_per_μm_eV": 3.77, "direct_absorption_at_589_nm_per_μm": 0, "efficiency_of_an_ideal_solar_cell_0.5_μm_thick_by_direct_absorption_percent": 3.0}, "measured": ["Measured on PbI2 (2H, P-3m1): electronic permittivity 5.9 (along c).", "Measured on PbI2 (P-3m1): electronic permittivity 5.9 (along c, infrared reflectivity).", "Measured on PbI2 (P-3m1): refractive index 2.7.", "Measured on PbI2 (P-3m1): refractive index 2.8 (at 589 nm, in the basal plane).", "Measured on PbI2 (P-3m1): refractive index 2.13 (at 589 nm, along c)."], "structure": {"cell": {"a": 4.561, "c": 21.282}, "sites": [["Pb", "3a", 0, 0, 0], ["I", "6c", 0, 0, 0.245]], "relaxed_in": "r²SCAN+rVV10", "starting_structure": "a measured one from the Crystallography Open Database"}, "ground_state": {"method": "r²SCAN+rVV10", "program": "dft", "energy_above_hull_meV_per_atom": 0, "magnetic_order": "none"}, "notes_on_the_results": {"notes": ["Every transition is moved up by 0.35 eV, which makes the least direct gap 2.95 eV, as in HSE06. That is also its band gap.", "The transition across r²SCAN+rVV10's least direct gap, at the zone-boundary point k = (0, 0, 1.5), is weak: its Kane energy 2|p|²/m is 0.86 eV, as a mean over polarisations (0.00 across c and 2.6 along c). The first transition at that point whose mean Kane energy is 1 eV or more lies 0.82 eV higher.", "Direct absorption that is under 1 per μm, but can still matter in a thick piece, begins at the least direct gap of 2.95 eV.", "Some polarisation reaches 1 per μm at 3.01 eV, and at 3.43 eV all of them do, a spread of 0.42 eV. By axis, it is first reached at 3.43 eV across c and 3.01 eV along c.", "Up to 10 eV, the mean ε₂, smoothed, has peaks of 17 at 4.9 eV, 2.2 at 7.2 eV and 4.0 at 8.6 eV.", "Sunlight (AM1.5G) offers 2.1 mA/cm² above the band gap of 2.95 eV, of which a film 500 nm thick on a mirror, with no reflection at its front, absorbs 1.3. With only the radiative loss of a perfect absorber with that gap, a film's efficiency would be 3.0%.", "Spin–orbit coupling, which is left out, narrows the least direct gap by 0.88 eV, and may move the onsets by as much. The absorption at 589 nm could then be much stronger. The Abbe number would be lower, with the edge so near to blue light. A solar cell's efficiency could be far from this one."]}, "run_times": {"this_property": ["HSE06 single point with band energies (3 atoms, 108 k-points, bands at 2 k-points): 29 s on 16 vCPUs (Intel Xeon).", "r²SCAN+rVV10 single point with independent-particle optics, 2 runs (3 atoms, 196 k-points): 9 s (1 k-point for the optics, 9 empty bands) and 87 s (22 empty bands) on 4 vCPUs (AMD EPYC).", "Together these used 14 vCPU-minutes."]}}